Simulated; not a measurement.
{"material": "amorphous SiO₂/largely crystalline HfO₂ with an oxide layer of 75% Mg and 25% Ta", "family": "dipole layers between amorphous silica and largely crystalline hafnia", "design": {"dopant": "Mg", "codopant": "Ta", "share": 25}, "added_cations_1e14_per_cm2": {"Mg": 5.44, "Ta": 1.81}, "method": "Learned potentials made this structure. NEP89 quenched the two films, and PET-MAD relaxed them, and then, with every mass set to 25 u, melted the middle of the stack at 5000 K, held it at 3200 K for 4.5 ps, cooled it to 1400 K in 9 ps and then to 100 K, and relaxed it. r²SCAN at 500 eV (PAW, Γ point, dipole correction) then relaxed it for up to 12 steps, towards 0.12 eV/Å. Atoms tagged 0 stayed where the potentials put them, and those tagged 2 moved as one body. The undoped stacks' and crystalline oxides' values were calculated beforehand in the DFT code, with the same PAW files. A threshold shift is the vacuum step of a blank, which is the same stack with a layer of HfO₂, less this stack's.", "check_against_measurements": "This method missed its check: for six elements, differences between mean shifts were 0.32 V off, where 0.25 was allowed and predicting no change gives 0.44. That supports a large change's direction, and not its size. The other quantities are unchecked.", "limits": "There is no silicon channel, gate metal or fixed charge, and the layer was put at the interface by hand. The potentials have no explicit long-range electrostatics. PET-MAD's energies favour large dipoles more than r²SCAN's do, so it probably exaggerates differences between layers. The slab's free faces can set its gap. The melt's height is fixed by an assumed volume for each oxide, which the added thickness mostly repeats.", "note": "This is one small glass. Its step scatters from glass to glass by 0.6 to 1.2 V, depending on the layer, so only the mean of many is a prediction. A state's shares are as the DFT code divides it among the atoms, and another division would give other shares.", "zero_of_the_shifts": "The blank only adds HfO₂ to HfO₂, which should shift nothing, yet its vacuum step lies 0.26 ± 0.05 V from that of the stack with no layer, for an unknown cause. So the zero of these shifts is unsure by about that much, and those from the blank were mostly more negative than the measured ones.", "threshold_shift_of_all_cells_V": {"mean": -0.267, "standard_error": 0.081, "cells": 128, "mean_from_the_stack_with_no_layer": -0.003}, "r2SCAN": {"vacuum_step_hafnia_less_silica_eV": -0.345, "slab_gap_eV": 4.254, "highest_filled_state_shares": {"O": 0.95, "Si": 0.0, "Hf": 0.05, "Mg": 0.0, "Ta": 0.0}, "lowest_empty_state_shares": {"O": 0.4, "Si": 0.03, "Hf": 0.12, "Mg": 0.03, "Ta": 0.43}, "threshold_shift_V": -1.073, "largest_force_left_eV_per_angstrom": 0.108, "dopants": {"Mg": {"effective_coordination_number": 4.31, "oxygen_bond_angstrom": 2.034, "share_of_its_oxygens_on_Si": 0.67, "share_of_its_oxygens_on_Hf": 0.38}, "Ta": {"effective_coordination_number": 4.07, "oxygen_bond_angstrom": 1.888, "share_of_its_oxygens_on_Si": 0.4, "share_of_its_oxygens_on_Hf": 0.5}}, "Si_O_Si_bridges": 41, "oxygens_on_one_Si": 15, "O_O_bonds": 0}, "structure_from_the_learned_potentials": {"cell_angstrom": [10.5, 10.5, 29.0], "elements": "O O O O O O Si O O O O O Si Si O O Si O O Si O O Si Si O O O Si O Si Si O O O O O Si O O O Si O O Si Si Si O Si Si Si Si Si O O Si Si O O O O O Si O O Si O O O O O O O Hf O Hf Hf O Hf Hf Hf O Hf O O O O O O O Hf Hf O Hf Hf O O O O Hf O O O Hf O O O O Hf O O O O O Hf O O O Hf Hf Hf O Hf O O O Hf Hf O O O O O O O O O O Hf Hf O O O Hf O O Mg Mg Mg Mg O Ta Mg O O O O O O Ta O O Mg O", "tags": "1101110100001111010000111111010101100110101000101111100111111001100000012111212122221221212121112122112121121112211121111222212211221222212111221111111111111111111", "positions_angstrom": [[9.507, 3.02, 11.721], [1.499, 1.419, 16.066], [5.738, 10.232, 6.509], [1.444, 6.45, 12.677], [1.453, 3.612, 12.853], [4.402, 2.182, 10.663], [6.43, 6.566, 7.738], [0.961, 9.108, 11.553], [1.25, 0.537, 7.623], [0.655, 1.933, 5.502], [3.642, 8.702, 6.948], [6.142, 5.999, 9.259], [6.055, 4.51, 12.452], [5.016, 6.56, 10.374], [10.065, 1.304, 9.292], [3.635, 8.528, 12.481], [0.728, 7.141, 8.139], [2.173, 1.644, 9.748], [9.621, 7.134, 5.592], [8.644, 1.46, 8.477], [10.139, 5.967, 7.896], [3.02, 0.403, 5.83], [10.418, 6.496, 13.182], [6.786, 0.626, 12.806], [5.826, 7.568, 17.4], [7.757, 1.055, 11.607], [0.704, 9.176, 17.292], [10.32, 3.533, 13.042], [0.461, 9.756, 5.397], [4.856, 9.143, 11.676], [0.999, 1.764, 8.659], [3.679, 5.972, 11.103], [2.16, 6.698, 7.486], [0.809, 7.389, 9.775], [6.914, 3.53, 11.536], [4.944, 6.432, 7.023], [1.363, 0.512, 6.006], [7.909, 2.52, 9.46], [5.664, 4.762, 16.263], [7.773, 0.113, 8.251], [3.674, 0.997, 9.819], [8.379, 9.39, 6.08], [6.099, 5.965, 11.761], [7.14, 9.61, 7.137], [4.124, 10.233, 6.887], [3.674, 7.267, 7.658], [4.479, 3.871, 12.58], [10.28, 2.947, 6.487], [10.275, 8.296, 10.828], [7.041, 7.792, 16.348], [7.181, 0.35, 15.689], [8.088, 2.552, 11.07], [5.512, 1.568, 12.992], [0.056, 8.493, 7.543], [9.87, 8.713, 6.09], [4.228, 2.223, 12.304], [7.597, 0.715, 14.172], [8.904, 8.76, 10.21], [2.11, 6.775, 15.918], [8.295, 4.761, 16.141], [5.755, 0.894, 16.202], [9.252, 5.818, 6.54], [8.962, 2.128, 7.025], [5.687, 8.081, 10.764], [6.967, 5.163, 15.346], [9.746, 4.379, 5.896], [3.961, 7.389, 9.254], [6.796, 8.162, 7.801], [7.65, 5.815, 6.945], [4.055, 0.388, 8.38], [0.745, 3.134, 7.802], [4.016, 10.25, 10.807], [5.223, 6.713, 22.073], [8.85, 6.875, 19.885], [4.94, 2.773, 16.584], [7.16, 7.948, 19.278], [5.222, 2.829, 23.546], [8.446, 0.461, 18.569], [3.472, 4.125, 23.176], [0.089, 2.98, 19.402], [1.723, 2.829, 23.549], [6.974, 9.376, 23.174], [10.473, 0.346, 21.788], [6.972, 2.875, 21.592], [8.433, 0.927, 16.556], [5.225, 8.081, 23.544], [5.222, 0.021, 23.598], [3.626, 9.674, 18.258], [3.47, 2.874, 21.591], [3.271, 8.132, 19.495], [3.472, 9.375, 23.174], [8.532, 1.794, 19.976], [6.97, 4.125, 23.176], [8.98, 5.464, 17.926], [6.715, 9.87, 18.711], [10.447, 3.919, 17.482], [3.472, 0.347, 21.784], [6.943, 6.771, 15.097], [8.72, 6.711, 22.074], [10.476, 8.126, 21.588], [3.231, 6.614, 18.168], [6.562, 2.621, 17.929], [10.473, 9.373, 23.175], [10.406, 1.306, 18.201], [3.474, 5.598, 21.787], [1.674, 6.961, 20.053], [5.155, 1.727, 19.997], [1.722, 6.711, 22.072], [0.234, 6.528, 17.852], [8.922, 4.177, 19.513], [7.163, 9.244, 15.721], [8.723, 8.08, 23.545], [8.722, 0.022, 23.603], [6.927, 3.528, 19.621], [5.232, 7.233, 19.861], [10.158, 7.368, 14.54], [10.473, 2.873, 21.594], [1.89, 0.329, 18.134], [0.101, 8.046, 19.337], [1.787, 5.195, 17.347], [1.78, 4.174, 15.561], [5.224, 1.462, 22.073], [3.474, 8.124, 21.589], [1.722, 5.271, 23.599], [5.222, 5.271, 23.601], [5.031, 5.733, 18.134], [1.722, 1.461, 22.076], [8.724, 2.83, 23.549], [8.276, 7.514, 17.388], [7.014, 5.486, 18.651], [8.719, 5.271, 23.602], [6.971, 5.597, 21.786], [1.851, 1.648, 19.846], [6.976, 8.126, 21.588], [1.722, 8.079, 23.543], [6.975, 0.349, 21.786], [1.723, 0.02, 23.601], [3.512, 3.015, 19.487], [10.471, 4.125, 23.178], [3.696, 4.17, 17.6], [3.632, 1.711, 17.838], [9.038, 9.337, 19.425], [8.724, 1.462, 22.077], [10.47, 5.597, 21.788], [9.765, 5.023, 13.377], [2.377, 7.509, 11.216], [2.25, 9.963, 12.806], [7.61, 7.669, 11.202], [10.031, 2.202, 16.305], [1.567, 9.456, 19.631], [0.994, 8.181, 15.669], [2.755, 5.02, 12.477], [2.889, 1.471, 12.889], [1.749, 4.165, 19.27], [5.042, 4.403, 19.749], [10.323, 2.527, 14.323], [6.719, 4.45, 13.92], [1.762, 9.397, 14.591], [2.005, 2.572, 14.683], [3.864, 2.674, 14.948], [6.171, 9.653, 12.513], [5.13, 0.436, 18.395], [9.557, 7.206, 11.955]]}, "structure_after_r2SCAN": {"cell_angstrom": [10.5, 10.5, 29.0], "elements": "O O O O O O Si O O O O O Si Si O O Si O O Si O O Si Si O O O Si O Si Si O O O O O Si O O O Si O O Si Si Si O Si Si Si Si Si O O Si Si O O O O O Si O O Si O O O O O O O Hf O Hf Hf O Hf Hf Hf O Hf O O O O O O O Hf Hf O Hf Hf O O O O Hf O O O Hf O O O O Hf O O O O O Hf O O O Hf Hf Hf O Hf O O O Hf Hf O O O O O O O O O O Hf Hf O O O Hf O O Mg Mg Mg Mg O Ta Mg O O O O O O Ta O O Mg O", "tags": "1101110100001111010000111111010101100110101000101111100111111001100000012111212122221221212121112122112121121112211121111222212211221222212111221111111111111111111", "positions_angstrom": [[9.606, 2.99, 11.712], [1.658, 1.436, 16.044], [5.738, 10.232, 6.509], [1.5, 6.457, 12.676], [1.564, 3.616, 12.825], [4.452, 2.185, 10.641], [6.43, 6.566, 7.738], [0.985, 9.096, 11.529], [1.25, 0.537, 7.623], [0.655, 1.933, 5.502], [3.642, 8.702, 6.948], [6.142, 5.999, 9.259], [6.158, 4.544, 12.44], [5.049, 6.59, 10.376], [10.07, 1.283, 9.28], [3.668, 8.537, 12.47], [0.728, 7.141, 8.139], [2.186, 1.657, 9.737], [9.621, 7.134, 5.592], [8.644, 1.46, 8.477], [10.139, 5.967, 7.896], [3.02, 0.403, 5.83], [10.483, 6.481, 13.205], [6.867, 0.646, 12.763], [6.011, 7.618, 17.351], [7.801, 1.066, 11.53], [0.881, 9.208, 17.289], [10.434, 3.514, 13.028], [0.461, 9.756, 5.397], [4.884, 9.166, 11.671], [0.999, 1.764, 8.659], [3.743, 5.998, 11.134], [2.16, 6.698, 7.486], [0.81, 7.366, 9.771], [7.03, 3.589, 11.516], [4.944, 6.432, 7.023], [1.363, 0.512, 6.006], [7.959, 2.564, 9.44], [5.827, 4.824, 16.233], [7.773, 0.113, 8.251], [3.687, 1.006, 9.82], [8.379, 9.39, 6.08], [6.189, 6.01, 11.761], [7.14, 9.61, 7.137], [4.124, 10.233, 6.887], [3.674, 7.267, 7.658], [4.583, 3.903, 12.546], [10.28, 2.947, 6.487], [10.286, 8.269, 10.839], [7.221, 7.845, 16.298], [7.357, 0.394, 15.621], [8.173, 2.574, 11.052], [5.631, 1.634, 12.961], [0.056, 8.493, 7.543], [9.87, 8.713, 6.09], [4.323, 2.253, 12.289], [7.748, 0.736, 14.088], [8.897, 8.7, 10.229], [2.277, 6.806, 15.852], [8.454, 4.798, 16.106], [5.94, 0.976, 16.108], [9.252, 5.818, 6.54], [8.962, 2.128, 7.025], [5.714, 8.106, 10.752], [7.128, 5.21, 15.314], [9.746, 4.379, 5.896], [3.961, 7.389, 9.254], [6.796, 8.162, 7.801], [7.65, 5.815, 6.945], [4.055, 0.388, 8.38], [0.745, 3.134, 7.802], [4.02, 10.251, 10.794], [5.4, 6.795, 22.032], [9.034, 6.948, 19.831], [5.117, 2.829, 16.539], [7.341, 8.03, 19.24], [5.399, 2.911, 23.505], [8.624, 0.526, 18.53], [3.65, 4.207, 23.135], [0.266, 3.05, 19.365], [1.9, 2.911, 23.507], [7.151, 9.458, 23.132], [10.65, 0.428, 21.746], [7.15, 2.957, 21.55], [8.61, 0.948, 16.497], [5.402, 8.163, 23.503], [5.4, 0.103, 23.557], [3.806, 9.744, 18.233], [3.648, 2.956, 21.55], [3.453, 8.196, 19.457], [3.65, 9.457, 23.132], [8.699, 1.861, 19.93], [7.148, 4.207, 23.135], [9.153, 5.523, 17.88], [6.888, 9.931, 18.638], [10.627, 3.975, 17.449], [3.65, 0.429, 21.743], [7.123, 6.814, 15.05], [8.898, 6.793, 22.033], [10.653, 8.208, 21.546], [3.409, 6.691, 18.118], [6.725, 2.68, 17.894], [10.65, 9.455, 23.134], [10.573, 1.367, 18.174], [3.651, 5.68, 21.746], [1.847, 7.034, 20.004], [5.33, 1.793, 19.956], [1.9, 6.793, 22.03], [0.41, 6.591, 17.795], [9.104, 4.248, 19.476], [7.317, 9.291, 15.654], [8.9, 8.162, 23.504], [8.9, 0.104, 23.562], [7.103, 3.6, 19.583], [5.41, 7.311, 19.816], [10.238, 7.333, 14.575], [10.651, 2.955, 21.553], [2.068, 0.381, 18.121], [0.278, 8.118, 19.296], [1.97, 5.247, 17.314], [1.935, 4.198, 15.528], [5.401, 1.544, 22.032], [3.651, 8.206, 21.548], [1.9, 5.353, 23.558], [5.4, 5.353, 23.559], [5.208, 5.799, 18.096], [1.9, 1.543, 22.034], [8.901, 2.912, 23.508], [8.464, 7.577, 17.329], [7.192, 5.551, 18.607], [8.896, 5.353, 23.561], [7.148, 5.679, 21.745], [2.03, 1.723, 19.805], [7.154, 8.208, 21.547], [1.9, 8.162, 23.502], [7.152, 0.431, 21.745], [1.901, 0.102, 23.56], [3.695, 3.088, 19.45], [10.649, 4.207, 23.137], [3.87, 4.236, 17.56], [3.819, 1.782, 17.79], [9.208, 9.41, 19.385], [8.902, 1.544, 22.036], [10.648, 5.679, 21.747], [9.859, 4.993, 13.375], [2.407, 7.514, 11.207], [2.272, 9.969, 12.783], [7.631, 7.61, 11.268], [10.206, 2.236, 16.287], [1.746, 9.532, 19.612], [1.097, 8.171, 15.673], [2.847, 5.063, 12.536], [2.999, 1.478, 12.874], [1.926, 4.233, 19.236], [5.218, 4.475, 19.715], [10.462, 2.508, 14.306], [6.836, 4.482, 13.9], [1.79, 9.389, 14.556], [2.155, 2.587, 14.664], [4.012, 2.718, 14.909], [6.194, 9.692, 12.502], [5.309, 0.506, 18.358], [9.6, 7.188, 11.991]]}, "run_times": ["melt and quench of 2 cells with the learned potential PET-MAD, 64 runs (163 atoms): 2,509 to 5,820 s each on 4 vCPUs (AMD EPYC, Intel Xeon).", "r²SCAN relaxation, 128 runs (163 atoms): 96 to 949 s each on 16 vCPUs (AMD EPYC, Intel Xeon).", "HSE06 single point, 4 runs (163 atoms): 372 to 1,101 s each on 16 vCPUs (AMD EPYC, Intel Xeon)."]}